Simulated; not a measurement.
{"formula": "NiPdSi2", "space_group": "P2_1/m", "property": "core-level shift in X-ray photoemission", "of": {"line": "Pd 3d", "reference": "palladium, in space group 225"}, "method": {"name": "r²SCAN without spin–orbit coupling, with a core electron lifted to the Fermi level on one atom in a supercell of 32 atoms, and the valence electrons relaxed (ΔSCF). Our own script subtracts the reference crystal's result", "program": "VASP 6.6.1", "known_error": "In our tests on 43 lines of metals it missed the measured shifts by 0.3 eV on average, and Pd's and Pt's in intermetallics were about 0.6 too high."}, "notes": ["A positive shift is a higher binding energy than the reference's. The initial-state part is from the level's depth in the ground state, and the screening part is positive where the hole is screened less well than in the reference. Satellites, vibrations and surfaces are left out.", "The level's depth is from the crystal's own cell, and the screening part from two runs of the supercell with the same settings, with the hole and without. There the hole's atom is a species of its own, and the others may have softer PAW files.", "The reference was calculated at its measured structure."], "caution": "The crystal's structure or ground state is in some doubt; see the notes after the results.", "structure": {"cell": {"a": 5.359, "b": 3.41, "c": 5.86, "beta": 90.45}, "sites": [["Ni", "2e", 0.0071, 0.25, 0.3098], ["Pd", "2e", 0.5031, 0.25, 0.1958], ["Si", "2e", 0.1587, 0.25, 0.9208], ["Si", "2e", 0.704, 0.25, 0.578]], "relaxed_in": "r²SCAN", "starting_structure": "an ordered model of a disordered alloy, made by putting other elements into a structure from the Materials Project or the Crystallography Open Database and relaxing it with the learned potential PET-OMat"}, "values": {"binding_energy_from_the_fermi_level_eV": 337.67, "binding_energy_shift_eV": 2.59, "initial_state_part_eV": 1.86, "screening_part_eV": 0.72, "counted_from": "the Fermi level", "reference_counted_from": "the Fermi level"}, "ground_state": {"method": "r²SCAN", "program": "our DFT code", "energy_above_hull_meV_per_atom": 38, "magnetic_order": "none"}, "notes_on_the_results": {"notes": ["The remaining notes are on the crystal's structure and ground state.", "Another structure of this formula, one from the Materials Project in space group Pmc2_1, lies 9 meV per atom below the crystal."]}, "run_times": {"this_property": ["VASP, r²SCAN ground state with its core levels, 2 runs: 15 s (1 atom, 24×24×24 k-mesh) and 3.7 min (8 atoms, 800 k-points) on 16 vCPUs (AMD EPYC).", "VASP, r²SCAN ΔSCF core-level binding energy from a ground state and a core-hole run, 2 runs: 4.9 min (27 atoms, 4×4×4 k-mesh) and 11 min (32 atoms, 60 k-points) on 16 vCPUs (AMD EPYC).", "Together these used 5.3 vCPU-hours.", "Its runs, timed or not, include those on its reference."]}}